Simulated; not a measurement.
{"formula": "La4SbS3", "space_group": "Pmmm", "property": "optical response and colour of a metal", "method": {"name": "r²SCAN+rVV10", "program": "dft", "known_error": "In our tests on 21 metals, its reflectance near 633 nm missed the measured one by 4 percentage points in the median, but by 19 to 28 in copper, TiN and AuAl₂, and in an earlier test by 38 in VN."}, "notes": ["The spectrum is that of independent particles, without local fields or spin–orbit coupling. The free electrons' damping isn't calculated, but taken as 0.1 eV. The transitions between bands are smeared by 0.1 eV, and their lifetimes, which would smooth peaks and dips, are left out.", "A reflectance is a flat surface's at normal incidence, and the colour is that of its mirror reflection in daylight. They and ε are means over polarisations. The film is free-standing and has that mean ε, and the sunlight is AM1.5G. The sphere is far smaller than the wavelength, and a value for a range is a mean over photon energy. The dip is the lowest clear local minimum from 390 to 750 nm, and its place is only rough.", "r²SCAN+rVV10 misplaces the f levels of La, so the transitions from or to them are unreliable.", "The lowest plasmon is taken as the first energy at which ε₁ rises through zero with an ε₂ under 2, or under 5 if that zero is sharp. The strongest peak of energy loss can lie far higher. Over 8 eV ε₁ often grazes zero, so the plasmon can be many eV wide, and another zero could have counted. Its energy hasn't been tested against measurement."], "values": {"unscreened_plasma_energy_of_free_electrons_eV": 4.2, "least_unscreened_plasma_energy_over_polarisations_eV": 3.29, "polarisation_of_plasmon_and_onset": "along b", "lowest_plasmon_eV": 11.35, "interband_onset_eV": null, "reflectance_percent": {"450 nm": 24, "550 nm": 19, "633 nm": 17, "650 nm": 17}, "permittivity_at_633_nm": {"ε1": 1.9, "ε2": 3.1}, "dip_in_reflectance": {"wavelength_nm": 620, "reflectance_percent": 17}, "interband_ε2": {"0.5 eV": 28, "0.75 eV": 9.6, "1 eV": 4.7, "1.25 eV": 2.6, "1.5 eV": 2.2, "2 eV": 2.9, "3 eV": 4.8, "5 eV": 5.2}, "colour_CIELAB": {"L*": 52, "a*": -4, "b*": -8, "C*": 9}, "sunlight_absorbed_by_an_opaque_piece_percent": 54, "daylight_through_a_10_nm_film_percent": 67, "width_of_hyperbolic_range_eV": 0.0, "absorption_of_a_small_sphere_in_water_um2_per_um3": {"400 to 700 nm": 18, "700 to 1350 nm": 24}, "mean_interband_ε2_from_800_to_2500_nm": 7.0}, "structure": {"cell": {"a": 4.263, "b": 6.077, "c": 8.56}, "sites": [["La", "1a", 0, 0, 0], ["La", "1c", 0, 0, 0.5], ["La", "2t", 0.5, 0.5, 0.2694], ["Sb", "1e", 0, 0.5, 0], ["S", "1g", 0, 0.5, 0.5], ["S", "2s", 0.5, 0, 0.2532]], "relaxed_in": "r²SCAN+rVV10", "starting_structure": "a calculated one from the Alexandria database"}, "ground_state": {"method": "r²SCAN+rVV10", "program": "dft", "energy_above_hull_meV_per_atom": 62, "magnetic_order": "none"}, "notes_on_the_results": {"notes": ["The free electrons' plasma energy is 4.20 eV (4.4 along a, 4.8 along b and 3.3 along c). The plasmon is given for light polarised along b, where the crystal conducts best. That polarisation's ε₁ first rises through zero at 1.71 eV, but with an ε₂ of 2.6 that is too damped to count as a plasmon. With such a loss a zero counts only if its width is under a fifth of its energy, and this one's width is 0.42 eV. The lowest zero that is sharp, or has little loss, is the plasmon at 11.35 eV.", "Up to 8 eV, the mean ε₂ of the transitions between bands has a local peak of 8.1 at 6.0 eV. For light polarised along b, the ε₂ of the transitions between bands is already over 1 at 0.3 eV, the lowest energy that is looked at, so no onset is given. A clear window, in which it stays under 1 just above the plasmon, is looked for only where the plasmon lies under 5 eV.", "At 633 nm, depending on the polarisation, it reflects 20% along a, 16% along b and 15% along c, a contrast of 5 points.", "Between 0.5 and 5 eV, a small sphere of it in water absorbs with its most prominent peak at 1.49 eV, where its cross-section for each volume is 58 μm² per μm³ and ε is −3.4 + 2.5i for the polarisation that absorbs most. The sphere's plasmon needs ε₁ near −3.5 and a small ε₂.", "From 6.80 eV to 7.29 eV, ε₁ is negative for one polarisation and positive for another, and that is the widest of several such stretches. But to count as hyperbolic it has to be larger in size than ε₂ in both, and no such range is 0.05 eV wide. Within that stretch it comes nearest at 7.12 eV, where ε is 0.28 + 5.8i along a, −0.27 + 5.8i along b and −0.02 + 5.9i along c."]}, "run_times": {"this_property": ["r²SCAN+rVV10 single point with independent-particle optics (8 atoms, 280 k-points, 140-point k-mesh for the optics, 149 bands, k·p interpolation between the k-points): 2.1 min on 4 vCPUs (AMD EPYC)."]}}